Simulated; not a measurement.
{"formula": "LaRuSn", "space_group": "Pnma", "property": "plasma frequency and Fermi velocity", "method": {"name": "r²SCAN", "program": "The DFT code and BoltzTraP2 26.3.1", "known_error": "In our tests on 28 metals, its plasma frequencies missed the measured ones by 13% in the median and were mostly too high, most of all in the magnets Fe and FeSn, at 1.7 and 2.6 times the measured."}, "notes": ["BoltzTraP2 interpolated the bands from 904 irreducible k-points. The sums over the Fermi surface are at 300 K, without spin–orbit coupling. The plasma frequency is Drude's, unscreened. All electrons are taken to have one mean free path λ, which isn't calculated. Correlations that make electrons heavier are left out."], "values": {"plasma_frequency_eV": 3.27, "rms_fermi_velocity_1e5_m_per_s": 3.85, "resistivity_times_mean_free_path_1e-16_ohm_m2": 19.1, "lowest_plasma_frequency_eV": 2.79, "highest_plasma_frequency_eV": 3.97, "resistivity_times_mean_free_path_along_best_axis_1e-16_ohm_m2": 12.4, "resistivity_times_mean_free_path_along_worst_axis_1e-16_ohm_m2": 26.3}, "structure": {"cell": {"a": 7.35, "b": 4.91, "c": 7.713}, "sites": [["La", "4c", 0.0449, 0.25, 0.1729], ["Ru", "4c", 0.2659, 0.25, 0.9364], ["Sn", "4c", 0.144, 0.25, 0.5942]], "relaxed_in": "r²SCAN", "starting_structure": "a calculated one from the Alexandria database"}, "ground_state": {"method": "r²SCAN", "program": "dft", "energy_above_hull_meV_per_atom": 62, "magnetic_order": "none"}, "notes_on_the_results": {"notes": ["The plasma frequency is 3.97 eV along b, 2.91 along a and 2.79 along c, with a root mean square of 3.27. On their own k-mesh, these sums have 0.64 states per eV and atom at the Fermi level.", "The resistivity times λ is 12.4 × 10⁻¹⁶ Ω m² along b, 25.8 along a and 26.3 along c, with a harmonic mean of 19.1.", "The remaining notes are on the crystal's structure and ground state.", "The crystal lies 62 meV per atom above another structure of this formula, one built by analogy with a form of CeRuSn, in space group C2/m."]}, "run_times": {"this_property": ["r²SCAN single point with band energies, 7 runs (12 atoms, 160 k-points): from 14 s (bands at 60 k-points) to 58 s (bands at 904 k-points) on 16 vCPUs (Intel Xeon), summing to 3.6 min.", "BoltzTraP2, band interpolation and Boltzmann transport, 4 runs (12 atoms, 6 bands): from 3 s (60 irreducible k-points) to 7 s (904 irreducible k-points) on 4 vCPUs (AMD EPYC), summing to 16 s.", "Together these used 59 vCPU-minutes."]}}